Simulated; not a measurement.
{"formula": "CsCuInBr6", "space_group": "P1", "property": "effective masses", "method": {"name": "r²SCAN+rVV10 without spin–orbit coupling or phonons, as the bare bands' conductivity masses, averaged over each edge's carriers at 300 K", "program": "The DFT code and BoltzTraP2 26.3.1"}, "notes": ["A carrier's mass is the harmonic mean over directions.", "The distance to the next band is the least at one k-point, among the states within 0.1 eV of the edge.", "Spin–orbit coupling on its heavy atoms can change the masses markedly.", "The moments are held in their order, which a real crystal may have lost at 300 K. Another order, even of nearly the same energy, can halve or double a heavy mass.", "Values are capped at 50 mₑ. A heavier mass is only rough, and the interpolation's noise can make it far too light.", "The remaining notes are on the crystal's structure and ground state.", "Without a U, the gap in r²SCAN+rVV10 of a compound with moments on an open d shell can be several times too narrow.", "r²SCAN+rVV10 can choose the wrong magnetic order, or give one to a crystal that really has none."], "caution": "Some of these results are doubtful; see the notes after them.", "structure": {"cell": {"a": 6.59, "b": 6.556, "c": 6.962, "alpha": 93.75, "beta": 101.86, "gamma": 103.61}, "sites": [["Cs", "1a", 0, 0, 0], ["Cu", "1a", 0.1261, 0.7155, 0.5671], ["In", "1a", 0.5346, 0.4421, 0.4583], ["Br", "1a", 0.1939, 0.5466, 0.2527], ["Br", "1a", 0.3153, 0.1001, 0.6021], ["Br", "1a", 0.444, 0.6505, 0.7767], ["Br", "1a", 0.5793, 0.227, 0.1551], ["Br", "1a", 0.7996, 0.8157, 0.4186], ["Br", "1a", 0.9014, 0.4322, 0.7094]], "relaxed_in": "r²SCAN+rVV10", "starting_structure": "a calculated one from the Alexandria database"}, "values": {"electron_mass_mₑ": "over 50", "electron_masses_by_direction_mₑ": {"at 20° from c": 41, "at 20° from the normal to the ac plane": "over 50", "at 13° from the normal to the bc plane": "over 50"}, "electron_density_of_states_mass_mₑ": 13, "effective_density_of_conduction_states_at_300_K_per_cm3": 1.2e+21, "distance_to_the_next_conduction_band_of_its_spin_eV": 1.9, "hole_mass_mₑ": 7.9, "hole_masses_by_direction_mₑ": {"at 7° from [1−10]": 4.3, "at 10° from [110]": 12, "at 7° from the normal to the ab plane": 17}, "hole_density_of_states_mass_mₑ": 11, "effective_density_of_valence_states_at_300_K_per_cm3": 9.4e+20, "distance_to_the_next_valence_band_of_its_spin_eV": 0.01}, "ground_state": {"method": "r²SCAN+rVV10", "program": "dft", "energy_above_hull_meV_per_atom": 57, "magnetic_order": "antiferromagnetic"}, "notes_on_the_results": {"notes": ["Electrons: 41.0 mₑ at 20° from c, 65 at 20° from the normal to the ac plane and 130 at 13° from the normal to the bc plane, with a harmonic mean of 63. Their density-of-states mass, with all bands and valleys, is 13.0 mₑ. At the edge's own wavevector, the next band of its spin lies 2.40 eV higher. Among the states within 0.1 eV of the edge, that vertical distance falls to about 1.90 eV.", "The gap of these bands, 0.81 eV, is well under HSE06's, 1.95, but HSE06 can overstate the gaps of such compounds, so either may be the nearer.", "The magnetic cell is twice as large as the crystal's primitive cell. That folds the bands, so the next band can be the same one, brought from another wavevector.", "The remaining notes are on the crystal's structure and ground state.", "The crystal's relaxation moved far from the starting structure."], "on_the_method": {"known_error": "We have no test on magnets or on bands as narrow as its electrons' and holes', whose masses depend strongly on the functional, and whose real carriers often hop as small polarons."}}, "run_times": {"this_property": ["r²SCAN+rVV10 single point with band energies, 6 runs (18 atoms, 72 k-points, spin-polarised): from 40 s (bands at 1 k-point) to 4.6 min (bands at 320 k-points) on 16 vCPUs (Intel Xeon), summing to 17 min.", "BoltzTraP2, band interpolation and Boltzmann transport (18 atoms, 14 bands, 530 irreducible k-points): 9 s on 4 vCPUs (AMD EPYC).", "Together these used 4.5 vCPU-hours."]}}